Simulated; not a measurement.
{"formula": "Sc2(SeO3)3", "space_group": "P6_3/m", "property": "electric field gradients and quadrupole couplings", "method": {"name": "r²SCAN", "program": "dft", "known_error": "In our tests on 74 crystals, 83 quadrupole couplings of various elements lay typically 10% from the measured ones, and within 25% four times in five, though small ones can be far off."}, "notes": ["The gradients are for atoms at rest. Vzz is the tensor's principal value of largest size. A coupling is the size of eQVzz/h, for the isotope's tabulated quadrupole moment Q (Stone, IAEA, INDC(NDS)-0833, 2021). A site's number counts its element's sites in the structure's order.", "The remaining notes are on the crystal's structure and ground state.", "The gap in r²SCAN is typically 20 to 30% too narrow, by our tests."], "structure": {"cell": {"a": 8.187, "c": 7.671}, "sites": [["Sc", "4f", "1/3", "2/3", 0.0449], ["Se", "6h", 0.3018, 0.0319, 0.25], ["O", "6h", 0.1275, 0.509, 0.25], ["O", "12i", 0.1678, 0.7489, 0.5783]], "relaxed_in": "r²SCAN", "starting_structure": "a measured one from the Crystallography Open Database"}, "values": {"sites": {"Sc": {"Vzz_1e21_V_per_m2": 0.069, "asymmetry": 0.0, "Vzz_axis": "along c", "isotope": "45Sc", "quadrupole_coupling_size_MHz": 0.368, "highest_NQR_line_MHz": 0.079}, "Se": {"Vzz_1e21_V_per_m2": -36.7, "asymmetry": 0.01}, "O1": {"Vzz_1e21_V_per_m2": 13.6, "asymmetry": 0.2, "isotope": "17O", "quadrupole_coupling_size_MHz": 8.39, "highest_NQR_line_MHz": 2.5}, "O2": {"Vzz_1e21_V_per_m2": 13.9, "asymmetry": 0.03, "isotope": "17O", "quadrupole_coupling_size_MHz": 8.6, "highest_NQR_line_MHz": 2.58}}}, "ground_state": {"method": "r²SCAN", "program": "dft", "energy_above_hull_meV_per_atom": 0, "magnetic_order": "none"}, "run_times": {"this_property": ["r²SCAN single point with electric field gradients (28 atoms, 5×5×5 k-mesh): 8 s on 16 vCPUs (AMD EPYC)."]}}